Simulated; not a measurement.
{"formula": "YRh2IrGa4", "space_group": "R-3m", "property": "electric field gradients and quadrupole couplings", "method": {"name": "r²SCAN", "program": "dft", "known_error": "These runs use's own PAW data, which differ from the ground state's."}, "notes": ["The gradients are for atoms at rest. Vzz is the tensor's principal value of largest size. A coupling is the size of eQVzz/h, for the isotope's tabulated quadrupole moment Q (Stone, IAEA, INDC(NDS)-0833, 2021). A site's number counts its element's sites in the structure's order.", "Spin–orbit coupling is left out, which can move the gradients at and beside Ir. In our tests it moved some heavy elements' by next to nothing, and Bi's in Bi₂Se₃ by over half."], "caution": "Some of these results are doubtful; see the notes after them.", "structure": {"cell": {"a": 4.192, "c": 25.815}, "sites": [["Y", "3a", 0, 0, 0], ["Rh", "6c", 0, 0, 0.2357], ["Ir", "3b", 0, 0, 0.5], ["Ga", "6c", 0, 0, 0.1313], ["Ga", "6c", 0, 0, 0.3999]], "relaxed_in": "r²SCAN", "starting_structure": "a calculated one from the Alexandria database"}, "values": {"sites": {"Y": {"Vzz_1e21_V_per_m2": 1.71, "asymmetry": 0.0}, "Rh": {"Vzz_1e21_V_per_m2": -1.78, "asymmetry": 0.0}, "Ir": {"Vzz_1e21_V_per_m2": -2.66, "asymmetry": 0.0, "Vzz_axis": "along c (towards a neighbouring Ga)", "isotope": "191Ir", "quadrupole_coupling_size_MHz": 52.4, "highest_NQR_line_MHz": 26.2}, "Ga1": {"Vzz_1e21_V_per_m2": 5.93, "asymmetry": 0.0, "isotope": "69Ga", "quadrupole_coupling_size_MHz": 24.5, "highest_NQR_line_MHz": 12.3}, "Ga2": {"Vzz_1e21_V_per_m2": -0.49, "asymmetry": 0.0, "isotope": "69Ga", "quadrupole_coupling_size_MHz": 2.02, "highest_NQR_line_MHz": 1.01}}}, "ground_state": {"method": "r²SCAN", "program": "dft", "energy_above_hull_meV_per_atom": 107, "magnetic_order": "none"}, "notes_on_the_results": {"notes": ["By Löwdin's projections in the DFT code, Ir's d orbitals hold 8.15 electrons, and dxy + dx²−y² − (dxz + dyz)/2 − dz² is +0.03, with z along the axis of Vzz. These counts move charge from anions to cations, so they compare only between sites with like neighbours, and to about 0.03 electron. A positive imbalance makes Vzz more positive, but uneven p orbitals, which aren't counted, often outweigh it.", "The gradient at Ir is less sure than the known error says.", "At Y, Rh, Ga1 and Ga2, a coarser mesh of k-points may change the gradient by up to a quarter, or by 0.04 × 10²¹ V/m² where it is small."]}, "run_times": {"this_property": ["r²SCAN single point with electric field gradients (8 atoms, 3,200 k-points): 70 s on 4 vCPUs (Intel Xeon).", "r²SCAN single point with electric field gradients on a coarser k-mesh as a check (8 atoms, 1,350 k-points): 40 s on 4 vCPUs (Intel Xeon).", "r²SCAN single point (8 atoms, 722 k-points): 32 s on 4 vCPUs (Intel Xeon).", "Together these used 9.5 vCPU-minutes."]}}